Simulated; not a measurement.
{"formula": "Sc5IrPd4", "space_group": "P4/mmm", "property": "electric field gradients and quadrupole couplings", "method": {"name": "r²SCAN", "program": "dft", "known_error": "In our tests on 74 crystals, none a known magnet or with a U, 83 quadrupole couplings lay typically 10% from the measured ones, but small ones can be far off, and in four salts with nearly degenerate d orbitals Fe's Mössbauer splittings were mostly 1.6 to 3 times too large."}, "notes": ["Spin–orbit coupling is left out, which can move the gradients at and beside Ir. In our tests it moved some heavy elements' by next to nothing, and Bi's in Bi₂Se₃ by over half.", "The gradients are those of the magnetic state, whose order, uneven filling of the orbitals or slight distortion can give a site a gradient or an asymmetry that the structure's symmetry forbids."], "caution": "Some of these results are doubtful; see the notes after them.", "values": {"sites": null}, "structure": {"cell": {"a": 3.255, "c": 16.607}, "sites": [["Sc", "1a", 0, 0, 0], ["Sc", "2g", 0, 0, 0.2015], ["Sc", "2g", 0, 0, 0.4038], ["Ir", "1d", 0.5, 0.5, 0.5], ["Pd", "2h", 0.5, 0.5, 0.1012], ["Pd", "2h", 0.5, 0.5, 0.3018]], "relaxed_in": "r²SCAN", "starting_structure": "a calculated one from the Alexandria database"}, "ground_state": {"method": "r²SCAN", "program": "dft", "energy_above_hull_meV_per_atom": 9, "magnetic_order": "antiferromagnetic", "kind_of_order_is_decided_in_this_method": false}, "notes_on_the_results": {"notes": ["The gradients are for atoms at rest. Vzz is the tensor's principal value of largest size, in 10²¹ V/m², and η its asymmetry. C_Q is the size of eQVzz/h, for ¹⁹¹Ir, which has spin 3/2 and Q = +816 mb (Stone, IAEA, INDC(NDS)-0833, 2021). A site's number counts its element's sites in the structure's order. None is given as a value, since a gradient at Ir didn't settle.", "The gradient at Ir didn't settle, since its Vzz of about +0.07 changes by 0.33 on a coarser mesh of k-points.", "Vzz at other sites: Sc1 −0.48, Sc2 −0.31, Sc3 +0.06, Pd1 +1.02, Pd2 −0.66. Vzz at Pd2 is unsure, since it changes much with the k-points.", "At another element's site that isn't called unsure, a coarser mesh of k-points may change the gradient by up to a quarter, or by 0.04 × 10²¹ V/m² where it is small.", "The remaining notes are on the crystal's structure and ground state.", "The magnetic order is undecided, since the lowest states are too close to rank with confidence. DFT often gives a metal weak moments that the real one lacks, so this one's may not be real."]}, "run_times": {"this_property": ["r²SCAN single point with electric field gradients, 2 runs (20 atoms, spin-polarised, 800 eV cutoff): 2.5 min (242 k-points) and 8.6 min (578 k-points) on 16 vCPUs (AMD EPYC)."]}}